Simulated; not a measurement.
{"material": "WSeTe on MoTe₂", "family": "stacked monolayers of transition-metal dichalcogenides", "design": {"first": "MoTe2", "second": "WSeTe"}, "what": "The band offsets of one monolayer on another. The barrier for an electron is the second sheet's conduction edge less the first's, and for a hole the first's valence edge less the second's. Where a sheet's two faces are of different elements, the one named last faces the other sheet. A polar sheet's free structure may be given either way up. No sheet's stability was tested. Structures are Cartesian, in Å.", "method": "Each free sheet is relaxed in r²SCAN+rVV10 within its structure type, after a rough relaxation in PBEsol. Its band edges against the vacuum are HSE06's, with r²SCAN's shift by spin–orbit coupling. A slightly strained common cell, relaxed in r²SCAN+rVV10, adds the dipole that joining makes. It stands for a twisted or incommensurate stack, on which the spacing and binding depend. The sheets' mixing of states and screening of each other are left out, as are excitons, and an alloy is one ordered cell. All is in VASP, without spin polarisation.", "check_against_measurements": {"summary": "Five measured barriers for electrons, all between dichalcogenides of Mo, W or Pt, were missed by 0.07 eV on average, and the difference between two that share a sheet by 0.13 eV, against 0.29 for predicting no change. Three are differences of excitons' energies that neglect their binding, so are probably too small (Baranowski 2017, Catanzaro 2023, Zhao 2024), one is converted from a valence offset (Li 2021, with Goryca 2019's gaps), and the only one from tunnelling spectra was missed by 0.26 eV (Zhang 2025). No polar sheet, no sheet of Zr, Hf or Pd, and no gap or binding energy was checked.", "properties": {"barrier for electrons": {"bar": "missed, with only five measured junctions and four independent changes, where it asks for six of each (their error in a change was 0.13 eV, against 0.29 for predicting none)", "least_change_taken_as_resolved": "0.3 eV"}}, "failed": {"barrier for holes": "an error in a change of 1.12 eV, against a bar of 0.35 and 1.07 for predicting no change, mostly through three doubtful measurements among nine"}}, "first": {"name": "MoTe2", "formula": "MoTe2", "structure_type": "trigonal prisms, like MoS₂", "edges_against_the_facing_vacuum_eV": {"r2SCAN": {"valence": -5.036, "conduction": -3.867}, "HSE06": {"valence": -5.216, "conduction": -3.713}, "HSE06_with_spin_orbit_shift": {"valence": -5.084, "conduction": -3.716}}, "edges_in_this_cell's_zone": ["K", "K"], "gap_eV": 1.367, "least_direct_gap_eV": 1.367, "vacuum_rise_from_far_to_facing_side_eV": 0.0, "before_relaxing": {"symbols": ["Te", "Mo", "Te"], "cell": [[3.5894, 0.0, 0.0], [-1.7947, 3.108512, 0.0], [0.0, 0.0, 17.58497]], "positions": [[0.0, 2.072341, 7.0], [0.0, 0.0, 8.792485], [0.0, 2.072341, 10.58497]]}, "relaxed": {"symbols": ["Te", "Mo", "Te"], "cell": [[3.542262, 0.0, 0.0], [-1.771131, 3.067689, 0.0], [0.0, 0.0, 17.591053]], "positions": [[-0.0, 2.045126, 7.0], [-0.0, 0.0, 8.795526], [-0.0, 2.045126, 10.591053]]}}, "second": {"name": "WSeTe", "formula": "WTeSe", "structure_type": "trigonal prisms, like MoS₂", "edges_against_the_facing_vacuum_eV": {"r2SCAN": {"valence": -4.731, "conduction": -3.255}, "HSE06": {"valence": -4.903, "conduction": -3.104}, "HSE06_with_spin_orbit_shift": {"valence": -4.648, "conduction": -3.154}}, "edges_in_this_cell's_zone": ["K", "K"], "gap_eV": 1.493, "least_direct_gap_eV": 1.493, "vacuum_rise_from_far_to_facing_side_eV": -0.772, "before_relaxing": {"symbols": ["Se", "W", "Te"], "cell": [[3.3667, 0.0, 0.0], [-1.68335, 2.915648, 0.0], [0.0, 0.0, 17.626594]], "positions": [[-0.0, 1.943765, 7.0], [0.0, 0.0, 8.681272], [-0.0, 1.943765, 10.626594]]}, "relaxed": {"symbols": ["Se", "W", "Te"], "cell": [[3.420132, 0.0, 0.0], [-1.710066, 2.961921, 0.0], [0.0, 0.0, 17.471381]], "positions": [[-0.0, 1.974614, 7.0], [-0.0, 0.0, 8.614194], [-0.0, 1.974614, 10.471381]]}}, "alignment": "type II, with electrons in MoTe₂ and holes in WSeTe, 1.00 eV apart", "barriers_from_first_into_second_eV": {"electron": 0.497, "hole": -0.371}, "stack": {"principal_strains": [[0.0025, 0.0025], [-0.0025, -0.0025]], "spacing_A": 3.916, "rigid_binding_meV_per_A2": 17.33, "rise_of_second_sheet_by_the_dipole_eV": -0.065, "before_relaxing": {"symbols": ["Te", "Mo", "Te", "Te", "Mo", "Te", "Te", "Mo", "Te", "Te", "Mo", "Te", "Te", "Mo", "Te", "Te", "Mo", "Te", "Te", "Mo", "Te", "Te", "Mo", "Te", "Te", "Mo", "Te", "Te", "Mo", "Te", "Te", "Mo", "Te", "Te", "Mo", "Te", "Se", "W", "Te", "Se", "W", "Te", "Se", "W", "Te", "Se", "W", "Te", "Se", "W", "Te", "Se", "W", "Te", "Se", "W", "Te", "Se", "W", "Te", "Se", "W", "Te", "Se", "W", "Te", "Se", "W", "Te", "Se", "W", "Te", "Se", "W", "Te"], "cell": [[12.301146, 0.0, 0.0], [-6.150573, 10.653105, 0.0], [0.0, 0.0, 24.644434]], "positions": [[-1.025096, 8.877587, 7.0], [-3.075287, 8.877587, 8.795526], [-1.025096, 8.877587, 10.591053], [-1.025096, 5.326552, 7.0], [-3.075287, 5.326552, 8.795526], [-1.025096, 5.326552, 10.591053], [2.050191, 7.10207, 7.0], [-0.0, 7.10207, 8.795526], [2.050191, 7.10207, 10.591053], [5.125477, 8.877587, 7.0], [3.075286, 8.877587, 8.795526], [5.125477, 8.877587, 10.591053], [2.050191, 3.551035, 7.0], [-0.0, 3.551035, 8.795526], [2.050191, 3.551035, 10.591053], [5.125477, 5.326552, 7.0], [3.075286, 5.326552, 8.795526], [5.125477, 5.326552, 10.591053], [-4.100382, 7.10207, 7.0], [6.150573, 7.10207, 8.795526], [-4.100382, 7.10207, 10.591053], [2.050191, 0.0, 7.0], [0.0, 0.0, 8.795526], [2.050191, 0.0, 10.591053], [5.125477, 1.775517, 7.0], [3.075286, 1.775517, 8.795526], [5.125477, 1.775517, 10.591053], [8.200764, 3.551035, 7.0], [6.150573, 3.551035, 8.795526], [8.200764, 3.551035, 10.591053], [8.200764, 0.0, 7.0], [6.150573, 0.0, 8.795526], [8.200764, 0.0, 10.591053], [-1.025096, 1.775517, 7.0], [9.225859, 1.775517, 8.795526], [-1.025096, 1.775517, 10.591053], [8.826178, 1.262626, 17.644434], [10.245541, 2.628409, 16.03024], [8.826178, 1.262626, 14.173053], [6.460573, 3.721035, 17.644434], [7.879936, 5.086818, 16.03024], [6.460573, 3.721035, 14.173053], [5.514331, 0.443157, 17.644434], [6.933694, 1.808939, 16.03024], [5.514331, 0.443157, 14.173053], [4.094968, 6.179444, 17.644434], [5.514331, 7.545226, 16.03024], [4.094968, 6.179444, 14.173053], [3.148726, 2.901565, 17.644434], [4.568089, 4.267348, 16.03024], [3.148726, 2.901565, 14.173053], [-3.948089, 10.276792, 17.644434], [3.621847, 0.98947, 16.03024], [-3.948089, 10.276792, 14.173053], [1.729363, 8.637852, 17.644434], [3.148726, 10.003635, 16.03024], [1.729363, 8.637852, 14.173053], [0.783121, 5.359974, 17.644434], [2.202484, 6.725757, 16.03024], [0.783121, 5.359974, 14.173053], [-0.163121, 2.082096, 17.644434], [1.256242, 3.447878, 16.03024], [-0.163121, 2.082096, 14.173053], [5.04121, 9.457322, 17.644434], [0.31, 0.17, 16.03024], [5.04121, 9.457322, 14.173053], [-1.582484, 7.818383, 17.644434], [-0.163121, 9.184165, 16.03024], [-1.582484, 7.818383, 14.173053], [9.77242, 4.540504, 17.644434], [-1.109363, 5.906287, 16.03024], [9.77242, 4.540504, 14.173053], [7.406815, 6.998913, 17.644434], [-3.474968, 8.364696, 16.03024], [7.406815, 6.998913, 14.173053]]}, "relaxed": {"symbols": ["Te", "Mo", "Te", "Te", "Mo", "Te", "Te", "Mo", "Te", "Te", "Mo", "Te", "Te", "Mo", "Te", "Te", "Mo", "Te", "Te", "Mo", "Te", "Te", "Mo", "Te", "Te", "Mo", "Te", "Te", "Mo", "Te", "Te", "Mo", "Te", "Te", "Mo", "Te", "Se", "W", "Te", "Se", "W", "Te", "Se", "W", "Te", "Se", "W", "Te", "Se", "W", "Te", "Se", "W", "Te", "Se", "W", "Te", "Se", "W", "Te", "Se", "W", "Te", "Se", "W", "Te", "Se", "W", "Te", "Se", "W", "Te", "Se", "W", "Te"], "cell": [[12.301146, 0.0, 0.0], [-6.150573, 10.653105, 0.0], [0.0, 0.0, 24.982167]], "positions": [[-1.02508, 8.877665, 7.000325], [-3.074273, 8.878235, 8.792782], [-1.022753, 8.881055, 10.587713], [-1.025123, 5.326538, 7.000438], [9.226724, 5.326149, 8.793317], [-1.025501, 5.327507, 10.590028], [2.05024, 7.101943, 7.000441], [0.000374, 7.102207, 8.794639], [2.050892, 7.100167, 10.590112], [5.125587, 8.877679, 7.000062], [3.074707, 8.876584, 8.793572], [5.125898, 8.87371, 10.582412], [2.050224, 3.551228, 7.000348], [-0.000822, 3.551367, 8.793963], [2.047617, 3.552237, 10.588353], [5.125359, 5.32668, 7.000348], [3.075322, 5.326421, 8.794149], [5.12764, 5.324019, 10.588395], [-4.100203, 7.10202, 7.000144], [6.151485, 7.100979, 8.792731], [-4.096365, 7.102131, 10.584271], [2.049999, 1.5e-05, 7.0], [-0.000833, -0.000143, 8.792241], [2.049418, 0.002921, 10.581125], [5.125447, 1.775431, 7.000356], [3.075086, 1.776955, 8.792921], [5.125559, 1.778111, 10.588711], [8.200938, 3.551157, 7.000408], [6.151015, 3.551045, 8.792996], [8.200762, 3.550273, 10.589807], [8.200601, -0.000137, 7.00036], [6.150557, 0.000686, 8.793195], [8.199572, -0.001163, 10.588722], [11.276194, 1.775305, 7.000202], [9.224837, 1.77503, 8.792941], [11.271402, 1.774561, 10.585285], [8.826205, 1.263403, 17.981017], [10.24614, 2.629025, 16.363732], [8.827761, 1.264768, 14.500837], [6.461066, 3.72084, 17.98094], [7.879294, 5.085765, 16.363118], [6.459133, 3.720797, 14.499449], [5.514514, 0.443634, 17.981303], [6.933563, 1.808688, 16.362874], [5.515134, 0.439851, 14.50105], [4.095078, 6.179294, 17.981228], [5.513224, 7.546236, 16.365488], [4.09227, 6.181731, 14.501354], [3.149167, 2.901037, 17.980961], [4.568174, 4.267305, 16.363202], [3.150778, 2.900297, 14.501844], [-3.948241, 10.276999, 17.981703], [3.623014, 0.989053, 16.365167], [-3.947058, 10.273924, 14.509308], [1.729288, 8.638122, 17.980617], [3.148244, 10.004951, 16.364543], [1.728585, 8.638895, 14.500027], [0.78313, 5.359904, 17.980884], [2.201693, 6.726433, 16.363619], [0.78418, 5.360271, 14.499065], [-0.1628, 2.082132, 17.981241], [1.257329, 3.448318, 16.364457], [-0.158903, 2.083578, 14.505163], [5.041647, 9.45775, 17.982167], [0.310169, 0.170477, 16.36693], [5.040546, 9.460886, 14.507579], [-1.58303, 7.818374, 17.981547], [-0.163786, 9.183444, 16.364038], [-1.584017, 7.814899, 14.502275], [-2.529426, 4.540234, 17.980871], [-1.109071, 5.905728, 16.364259], [-2.528389, 4.540832, 14.500021], [7.406545, 6.998391, 17.981283], [-3.475216, 8.36302, 16.366147], [7.402756, 6.998665, 14.50612]]}}, "run_times": ["r²SCAN+rVV10 relaxation of a free sheet in VASP, on 9×9 k-points, 2 runs (3 atoms): 271 to 325 s each on 16 vCPUs (Intel Xeon).", "r²SCAN and HSE06 bands of a free sheet in VASP, on 18×18 k-points, 2 runs (3 atoms): 241 to 262 s each on 16 vCPUs (Intel Xeon).", "r²SCAN bands of a free sheet with spin–orbit coupling in VASP, on 36×36 k-points, 2 runs (3 atoms): 333 to 440 s each on 16 vCPUs (AMD EPYC, Intel Xeon).", "r²SCAN+rVV10 search for the stack's spacing in VASP, on 2×2 k-points (75 atoms): 1,612 s on 60 vCPUs (Intel Xeon).", "r²SCAN+rVV10 relaxation of the stack in VASP, on 2×2 k-points (75 atoms): 897 s on 60 vCPUs (Intel Xeon).", "r²SCAN+rVV10 energy and dipole of the stack in VASP, on 2×2 k-points (75 atoms): 639 s on 60 vCPUs (AMD EPYC).", "r²SCAN+rVV10 energy and dipole of the stack's lower sheet in VASP, on 2×2 k-points (36 atoms): 391 s on 60 vCPUs (Intel Xeon).", "r²SCAN+rVV10 energy and dipole of the stack's upper sheet in VASP, on 2×2 k-points (39 atoms): 319 s on 60 vCPUs (Intel Xeon)."]}